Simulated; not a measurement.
{"formula": "C5H10N7NaO2", "space_group": "P-1", "property": "band gap", "method": {"name": "HSE06, without phonons or spin–orbit coupling, but for the values that name the coupling", "program": "dft"}, "notes": ["Coordinates of k are in the reciprocal axes of the conventional cell."], "values": {"band_gap_eV": 6.36, "gap_type": "indirect", "valence_top_at": "zone-boundary point k = (0, 0, 0.5)", "conduction_bottom_at": "zone-boundary point k = (0.5, −0.5, 0)", "least_direct_gap_eV": 6.42, "least_direct_gap_at": "zone-boundary point k = (0, 0.5, −0.5)", "band_gap_with_spin_orbit_eV": 6.36}, "structure": {"cell": {"a": 6.919, "b": 8.124, "c": 8.423, "alpha": 92.73, "beta": 91.83, "gamma": 106.25}, "sites": [["Na", "2i", 0.1352, 0.0807, 0.1683], ["C", "2i", 0.1984, 0.5624, 0.6797], ["C", "2i", 0.2136, 0.3475, 0.8823], ["C", "2i", 0.25, 0.5137, 0.0864], ["C", "2i", 0.3953, 0.7599, 0.484], ["C", "2i", 0.4031, 0.676, 0.6363], ["O", "2i", 0.108, 0.1899, 0.4185], ["O", "2i", 0.2013, 0.9516, 0.9245], ["N", "2i", 0.2122, 0.5029, 0.8383], ["N", "2i", 0.2363, 0.6122, 0.9685], ["N", "2i", 0.2369, 0.349, 0.0395], ["N", "2i", 0.2374, 0.8051, 0.4249], ["N", "2i", 0.3004, 0.8854, 0.2929], ["N", "2i", 0.4477, 0.1908, 0.6083], ["N", "2i", 0.4881, 0.8877, 0.2735], ["H", "2i", -0.0154, 0.1799, 0.4772], ["H", "2i", 0.0851, 0.6326, 0.6789], ["H", "2i", 0.1466, 0.4491, 0.5979], ["H", "2i", 0.2094, 0.1768, 0.4972], ["H", "2i", 0.2009, 0.2409, 0.7975], ["H", "2i", 0.2182, 0.8393, 0.9482], ["H", "2i", 0.2679, 0.5618, 0.2092], ["H", "2i", 0.32, 1.0073, 0.8649], ["H", "2i", 0.4585, 0.776, 0.7319], ["H", "2i", 0.5122, 0.6014, 0.63]], "relaxed_in": "r²SCAN+rVV10", "starting_structure": "a measured one from the Crystallography Open Database"}, "ground_state": {"method": "r²SCAN+rVV10", "program": "dft", "energy_above_hull_meV_per_atom": 188, "band_gap_eV": 5.34, "magnetic_order": "none"}, "notes_on_the_results": {"notes": ["Spin–orbit coupling doesn't change the gap in r²SCAN on this structure, and so is taken not to change HSE06's.", "The remaining notes are on the crystal's structure and ground state.", "Its volume ends 5% smaller than in the measured structure from which it began. The calculation leaves out thermal and zero-point expansion."], "on_the_method": {"known_error": "In our tests on 19 crystals other than halides to which it gave over 6 eV, HSE06 missed the measured gap, mostly an edge of absorption, by 0.65 eV on average, and was usually too narrow."}}, "run_times": {"this_property": ["HSE06 single point with band energies (50 atoms, 12 k-points, bands at 8 k-points): 35 s on 16 vCPUs (AMD EPYC).", "r²SCAN single point, 2 runs (50 atoms): 8 s (24 k-points) and 17 s (96 k-points) on 16 vCPUs (AMD EPYC).", "r²SCAN single point with band energies, 3 runs (50 atoms, 24 k-points): from 15 s (bands at 45 k-points) to 30 s (bands at 107 k-points) on 16 vCPUs (AMD EPYC), summing to 62 s.", "r²SCAN+SOC single point with band energies (50 atoms, 24 k-points, with a search for the band edges over many further k-points): 23 s on 16 vCPUs (AMD EPYC).", "Together these used 39 vCPU-minutes.", "Of these, the runs added for a study of the band edges with spin–orbit coupling (methods run: r²SCAN, r²SCAN+SOC) used 29 vCPU-minutes.", "A calculation may also rest on runs that weren't added for it."]}}